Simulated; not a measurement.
{"formula": "Ni2Rh", "space_group": "C2/c", "property": "electric field gradients and quadrupole couplings", "method": {"name": "r²SCAN", "program": "our DFT code", "known_error": "In our tests on 74 crystals, none a known magnet or with a U, 83 quadrupole couplings lay typically 10% from the measured ones, but small ones can be far off, and in four salts with nearly degenerate d orbitals Fe's Mössbauer splittings were mostly 1.6 to 3 times too large."}, "notes": ["The gradients are for atoms at rest. Vzz is the tensor's principal value of largest size. A coupling is the size of eQVzz/h, for the isotope's tabulated quadrupole moment Q (Stone, IAEA, INDC(NDS)-0833, 2021). A site's number counts its element's sites in the structure's order.", "The gradients are those of the magnetic state, whose order, uneven filling of the orbitals or slight distortion can give a site a gradient or an asymmetry that the structure's symmetry forbids. Where it makes a site's atoms differ, the largest is given. An NQR line leaves out the hyperfine field of that order, which would split it.", "The remaining notes are on the crystal's structure and ground state.", "r²SCAN can give a metal moments that are too large, or that the real one lacks, and can choose the wrong order."], "caution": "Some of these results are doubtful; see the notes after them.", "structure": {"cell": {"a": 4.424, "b": 7.653, "c": 4.458, "beta": 109.85}, "sites": [["Ni", "4e", 0, 0.0816, 0.25], ["Ni", "4e", 0, 0.7523, 0.25], ["Rh", "4e", 0, 0.4112, 0.25]], "relaxed_in": "r²SCAN", "starting_structure": "a calculated one from the Alexandria database"}, "values": {"sites": {"Ni1": {"Vzz_1e21_V_per_m2": 1.47, "asymmetry": 0.35, "isotope": "61Ni", "quadrupole_coupling_size_MHz": 5.75, "highest_NQR_line_MHz": 2.94}, "Ni2": {"Vzz_1e21_V_per_m2": 1.11, "asymmetry": 0.8, "Vzz_axis": "towards a neighbouring Ni", "isotope": "61Ni", "quadrupole_coupling_size_MHz": 4.35, "highest_NQR_line_MHz": 2.4}, "Rh": {"Vzz_1e21_V_per_m2": -1.64, "asymmetry": 0.16}}}, "ground_state": {"method": "r²SCAN", "program": "our DFT code", "energy_above_hull_meV_per_atom": 4, "magnetic_order": "ferromagnetic"}, "notes_on_the_results": {"notes": ["By Löwdin's projections, Ni1's d orbitals hold 8.74 electrons, and dxy + dx²−y² − (dxz + dyz)/2 − dz² is 0.00, with z along the axis of Vzz; Ni2's d orbitals hold 8.74 electrons, and dxy + dx²−y² − (dxz + dyz)/2 − dz² is +0.01, with z along the axis of Vzz. These counts move charge from anions to cations, so they compare only between sites with like neighbours, and to about 0.03 electron. A positive imbalance makes Vzz more positive, but uneven p orbitals, which aren't counted, often outweigh it.", "The gradient at Ni1 and Ni2 is less sure than the known error says. In our repeats of gradients over 0.3 × 10²¹ V/m² that passed our other checks, our DFT code's and VASP's sizes differed by over a quarter at 17 of 48 sites of Ni and 12 of 44 of Ir, against 4% of all others.", "At Rh, a coarser mesh of k-points may change the gradient by up to a quarter, or by 0.04 × 10²¹ V/m² where it is small.", "Where the asymmetry is near 1, Vzz's sign and axis say little.", "The remaining notes are on the crystal's structure and ground state.", "The ground state leaves out spin–orbit coupling, which is strong on Rh, and can change or remove the moments, and with them the order and any gap."]}, "run_times": {"this_property": ["Our DFT code, r²SCAN single point with electric field gradients, 2 runs (6 atoms, spin-polarised): 2.2 min (2,592 k-points) and 4.3 min (6,498 k-points) on 16 vCPUs (Intel Xeon).", "Our DFT code, r²SCAN single point (6 atoms, 11×11×11 k-mesh, spin-polarised): 69 s on 16 vCPUs (Intel Xeon).", "Together these used 2.0 vCPU-hours."]}}